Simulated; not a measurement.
{"material": "amorphous GaTbO₃ on monolayer WSe₂", "family": "amorphous insulators on monolayer channels", "design": {"channel": "WSe2", "host": "Ga", "guest": "Tb", "share": 0.5, "nitrogen": 0}, "what": "one periodic stack of amorphous GaTbO₃ and monolayer WSe₂, with two interfaces", "formula": "Ga26Tb26W12H8O82Se24", "method": "A stack is periodic, with one perfect trigonal prismatic sheet of 12 formula units between the two faces of a film of the insulator. The film was melted and quenched alone by the learned potential PET-MAD, with every mass set to 25 u, and four hydrogens on each face, which extra anions balance (two H₂O in an oxide). Restraints kept it within 21 Å, the anions apart, and each hydrogen on an anion near its face. That potential, with D3's dispersion, laid the sheet on the film and set the stack's height. Then r²SCAN+rVV10 relaxed its atoms for up to about eight steps at Γ, and r²SCAN at one other k-point lined up the sheet and the film's middle by the potentials at their atoms. The insulator's edges are medians over 6 cells of the glass alone, which PET-MAD quenched and r²SCAN relaxed. They are from PBE0 with 1/ε∞ of exact exchange, in one snapshot of PET-MAD's zero-point and 300 K vibrations. The sheet is cut from the 2H crystal, as r²SCAN+rVV10 relaxes that. Its edges are the free sheet's in HSE06, each moved as spin–orbit coupling moves r²SCAN's. The code is our DFT code, but for the crystal, the spin–orbit shifts and the glass's ε∞, which are VASP's.", "check_against_measurements": {"summary": "This method failed its check, against 20 barriers for holes by photoemission on MoS₂ and WS₂ of one or more layers. A change of insulator was 1.31 eV off (root mean square), where 0.5 was allowed and predicting no change gives 1.28. The values were 1.0 eV off, and the worst, one each of TiO₂ and ZnO, 2.5 eV. Three changes of channel on silica were 0.95 eV off, against 0.57. Six conduction edges by internal photoemission were from 0.4 eV too low to 1.4 eV too high. These figures are from before hydrogen was tethered to the anions in the melt. The channel's gap, which the barrier for electrons subtracts, is unchecked, as are the density, the permittivity and the bonds.", "properties": {}}, "known_limit": "Where our DFT code holds a lanthanide's 4f shell in the core, it uses pslibrary's PAW files with an added f projector. That projector was set by agreement with VASP, so a repeat in VASP isn't wholly independent.", "caveats": ["The barriers rest on the dipoles of the film's faces, which the potential and the assumed amount of hydrogen set, and the standard errors leave that out. The potential feels no long-range field, and nothing keeps a film unpolarised. So a stack's barriers are for the film's middle, between faces whose own can differ by 2 eV. An insulator that is grown on a sheet may meet it quite differently, and its screening of the sheet's gap isn't included.", "A stack has a gap if r²SCAN gives it over 0.3 eV at its one k-point. The others are averaged in, and the mean is unsound if they are the majority.", "The learned potential treated Tb as Y. DFT has Tb with its 4f shell in the core, so the edges leave out any 4f levels.", "By our own rule, a cell is partly crystallised if its cations' strongest Bragg peak is over half a perfect crystal's. Glassy ones have 0.15 to 0.4 of it, and some lie between.", "The hybrid's gaps of these glasses can miss those of real films by about 2 eV either way. Silica's is 9.9 eV against a measured 8.9 (Afanas'ev and Stesmans, 2000).", "The quick quench leaves defects in some films, such as molecules of water, or silicon with under four anions."], "this_stack": {"electron_barrier_ev": 0.735, "hole_barrier_ev": 2.696, "r2scan_gap_at_one_k_point_ev": 2.247}, "mean_of_all_stacks": {"electron_barrier_ev": 1.194, "hole_barrier_ev": 2.238, "percent_with_a_gap": 100.0}, "partly_crystallised": false, "strongest_bragg_peak_of_the_cations": 0.219, "closest_pair_across_without_hydrogen": {"atoms": "Se–O", "angstrom": 2.71}, "hydrogens_on_no_anion": 0, "oxygens_with_two_or_more_hydrogens": 0, "quench_ps": 14.7, "structure_from_learned_potential": {"lattice_angstrom": [[11.424, 0.0, 0.0], [-5.712, 9.894, 0.0], [0.0, 0.0, 25.994]], "sites_fractional": [["W", 0.1624, 0.6482, 0.0582], ["Se", 0.8291, 0.3166, 0.9961], ["Se", 0.8288, 0.315, 0.123], ["W", 0.329, 0.981, 0.0579], ["Se", 0.9956, 0.6474, 0.9942], ["Se", 0.997, 0.6496, 0.1226], ["W", 0.1622, 0.1472, 0.0582], ["Se", 0.8295, 0.8153, 0.994], ["Se", 0.8301, 0.8154, 0.1213], ["W", 0.3293, 0.4817, 0.0577], ["Se", 0.9959, 0.1486, 0.9948], ["Se", 0.9957, 0.1477, 0.1223], ["W", 0.496, 0.8142, 0.058], ["Se", 0.1613, 0.4804, 0.9944], ["Se", 0.1633, 0.482, 0.1224], ["W", 0.4962, 0.314, 0.0577], ["Se", 0.1625, 0.9814, 0.9939], ["Se", 0.1624, 0.9804, 0.1218], ["W", 0.663, 0.6473, 0.0576], ["Se", 0.3289, 0.3142, 0.9941], ["Se", 0.3295, 0.3148, 0.1212], ["W", 0.829, 0.9818, 0.058], ["Se", 0.4964, 0.6478, 0.9939], ["Se", 0.4963, 0.6474, 0.1215], ["W", 0.6623, 0.148, 0.0587], ["Se", 0.3296, 0.8143, 0.9938], ["Se", 0.33, 0.8147, 0.1215], ["W", 0.8299, 0.4829, 0.059], ["Se", 0.4967, 0.1475, 0.994], ["Se", 0.495, 0.1473, 0.1222], ["W", 0.9963, 0.8142, 0.0578], ["Se", 0.6635, 0.481, 0.994], ["Se", 0.6613, 0.4798, 0.1217], ["W", 0.9956, 0.315, 0.0589], ["Se", 0.6622, 0.9814, 0.9946], ["Se", 0.662, 0.9806, 0.1223], ["O", 0.1067, 0.9782, 0.4345], ["O", 0.2384, 0.9755, 0.3193], ["Tb", 0.1115, 0.3957, 0.2916], ["O", 0.0785, 0.6279, 0.379], ["Tb", 0.9513, 0.503, 0.5389], ["Ga", 0.3328, 0.7452, 0.2606], ["Tb", 0.4144, 0.8374, 0.835], ["O", 0.5713, 0.5657, 0.666], ["O", 0.5378, 0.0825, 0.608], ["Ga", 0.2877, 0.3971, 0.3806], ["Tb", 0.9338, 0.2138, 0.5586], ["Ga", 0.5585, 0.0158, 0.5458], ["O", 0.9827, 0.8653, 0.7742], ["O", 0.7925, 0.3006, 0.568], ["Ga", 0.2543, 0.1855, 0.6085], ["O", 0.3137, 0.8957, 0.4382], ["Ga", 0.6204, 0.3184, 0.299], ["Ga", 0.9515, 0.2669, 0.7534], ["O", 0.513, 0.127, 0.2909], ["O", 0.5578, 0.64, 0.4994], ["Ga", 0.7156, 0.0423, 0.4456], ["Tb", 0.12, 0.0448, 0.359], ["O", 0.3294, 0.7882, 0.333], ["Tb", 0.4052, 0.1267, 0.7858], ["O", 0.6641, 0.0498, 0.6988], ["O", 0.0228, 0.596, 0.8231], ["Ga", 0.0905, 0.0151, 0.5008], ["O", 0.9769, 0.8357, 0.5216], ["Tb", 0.0835, 0.5736, 0.6669], ["Ga", 0.2508, 0.6289, 0.3736], ["O", 0.9216, 0.9952, 0.3214], ["Ga", 0.9434, 0.6563, 0.7812], ["O", 0.5451, 0.337, 0.8372], ["O", 0.4607, 0.447, 0.4083], ["O", 0.7175, 0.7878, 0.5868], ["Tb", 0.0973, 0.7463, 0.3022], ["O", 0.544, 0.3201, 0.7379], ["O", 0.016, 0.1446, 0.7393], ["Tb", 0.1498, 0.8367, 0.5737], ["Ga", 0.3431, 0.0345, 0.2566], ["O", 0.2527, 0.0389, 0.524], ["O", 0.2639, 0.6292, 0.8685], ["Ga", 0.2059, 0.4198, 0.6124], ["O", 0.214, 0.295, 0.4429], ["O", 0.8166, 0.1688, 0.9087], ["O", 0.6328, 0.9281, 0.8391], ["O", 0.674, 0.7237, 0.3336], ["O", 0.1382, 0.7008, 0.5065], ["O", 0.4987, 0.385, 0.2972], ["O", 0.7174, 0.0321, 0.5173], ["Tb", 0.3943, 0.4184, 0.5012], ["O", 0.7104, 0.8839, 0.433], ["O", 0.1324, 0.2428, 0.5919], ["Ga", 0.8038, 0.7833, 0.7478], ["O", 0.2933, 0.1471, 0.2288], ["Tb", 0.7827, 0.8354, 0.5049], ["O", 0.8778, 0.5186, 0.4571], ["O", 0.485, 0.9797, 0.7701], ["O", 0.2291, 0.798, 0.6474], ["O", 0.3695, 0.5632, 0.342], ["O", 0.9779, 0.6441, 0.6071], ["O", 0.508, 0.796, 0.6517], ["Tb", 0.452, 0.6448, 0.7153], ["O", 0.806, 0.1565, 0.794], ["O", 0.4003, 0.2921, 0.5649], ["Tb", 0.1043, 0.8907, 0.6935], ["O", 0.6559, 0.3828, 0.638], ["Ga", 0.658, 0.9988, 0.7673], ["O", 0.941, 0.0238, 0.852], ["O", 0.4805, 0.7463, 0.2419], ["Tb", 0.4325, 0.9452, 0.6787], ["O", 0.6838, 0.6207, 0.2235], ["O", 0.9043, 0.2857, 0.3149], ["O", 0.0595, 0.4433, 0.5968], ["O", 0.1518, 0.0025, 0.62], ["O", 0.678, 0.3503, 0.3686], ["O", 0.8607, 0.8106, 0.6794], ["O", 0.1309, 0.4291, 0.3767], ["Ga", 0.3294, 0.2823, 0.2716], ["O", 0.9917, 0.3586, 0.4836], ["Tb", 0.92, 0.4031, 0.3983], ["Tb", 0.4238, 0.9952, 0.3638], ["O", 0.7584, 0.6148, 0.7794], ["O", 0.7499, 0.5292, 0.5474], ["Ga", 0.5169, 0.3822, 0.6748], ["O", 0.4271, 0.8333, 0.5363], ["Ga", 0.8076, 0.0629, 0.8557], ["Ga", 0.3092, 0.7606, 0.4801], ["Tb", 0.496, 0.7017, 0.5751], ["Ga", 0.0372, 0.242, 0.4535], ["O", 0.0058, 0.6723, 0.7168], ["Tb", 0.5653, 0.6804, 0.4098], ["Tb", 0.0158, 0.7481, 0.4362], ["O", 0.3078, 0.0166, 0.7169], ["O", 0.3401, 0.977, 0.8544], ["O", 0.6252, 0.0468, 0.3877], ["Tb", 0.5954, 0.2972, 0.557], ["Tb", 0.2395, 0.3163, 0.7418], ["O", 0.9817, 0.0908, 0.5], ["Ga", 0.0407, 0.0495, 0.7961], ["O", 0.9197, 0.7518, 0.2641], ["Tb", 0.7938, 0.0815, 0.3347], ["O", 0.9247, 0.3625, 0.7028], ["Tb", 0.7722, 0.6284, 0.6232], ["O", 0.2722, 0.8591, 0.2364], ["O", 0.5733, 0.3763, 0.4762], ["O", 0.5292, 0.1201, 0.4993], ["O", 0.3299, 0.5084, 0.5618], ["O", 0.1577, 0.593, 0.2704], ["Ga", 0.8525, 0.8076, 0.3192], ["Ga", 0.1619, 0.5655, 0.8062], ["O", 0.3297, 0.2815, 0.6699], ["Ga", 0.5826, 0.4588, 0.7838], ["Ga", 0.3624, 0.0607, 0.4695], ["Tb", 0.7422, 0.9196, 0.6579], ["Ga", 0.7328, 0.54, 0.478], ["O", 0.8835, 0.1707, 0.4115], ["Tb", 0.5238, 0.6025, 0.2748], ["O", 0.3924, 0.1556, 0.4075], ["O", 0.9871, 0.8078, 0.3589], ["O", 0.2132, 0.2633, 0.3271], ["O", 0.1134, 0.3938, 0.7853], ["O", 0.3529, 0.6661, 0.4345], ["O", 0.7573, 0.4132, 0.2549], ["O", 0.6741, 0.8343, 0.7435], ["O", 0.8343, 0.1111, 0.6238], ["Tb", 0.7504, 0.2375, 0.6526], ["Ga", 0.534, 0.332, 0.4064], ["O", 0.2499, 0.4946, 0.678], ["O", 0.781, 0.693, 0.4425], ["O", 0.2949, 0.4126, 0.2392], ["O", 0.443, 0.4894, 0.7684], ["O", 0.3167, 0.6892, 0.769], ["O", 0.2265, 0.1536, 0.7928], ["H", 0.7013, 0.6699, 0.1918], ["H", 0.7363, 0.4755, 0.2373], ["H", 0.8392, 0.6955, 0.242], ["H", 0.295, 0.4044, 0.202], ["H", 0.5425, 0.3628, 0.8721], ["H", 0.9011, 0.2521, 0.9058], ["H", 0.2803, 0.9736, 0.8811], ["H", 0.2098, 0.5989, 0.8992]]}, "structure_after_r2scan": {"lattice_angstrom": [[11.424, 0.0, 0.0], [-5.712, 9.894, 0.0], [0.0, 0.0, 25.994]], "sites_fractional": [["W", 0.1844, 0.6528, 0.0564], ["Se", 0.8513, 0.3214, 0.994], ["Se", 0.8512, 0.3187, 0.1216], ["W", 0.3515, 0.9854, 0.056], ["Se", 0.0177, 0.6516, 0.992], ["Se", 0.0194, 0.6539, 0.1215], ["W", 0.1836, 0.1513, 0.0561], ["Se", 0.8513, 0.819, 0.9919], ["Se", 0.8519, 0.819, 0.1199], ["W", 0.3519, 0.4855, 0.0556], ["Se", 0.0171, 0.1524, 0.9918], ["Se", 0.018, 0.1515, 0.121], ["W", 0.518, 0.8178, 0.0562], ["Se", 0.183, 0.4845, 0.9925], ["Se", 0.185, 0.4858, 0.1203], ["W", 0.5179, 0.3175, 0.0559], ["Se", 0.1845, 0.9853, 0.9916], ["Se", 0.1846, 0.985, 0.1203], ["W", 0.6839, 0.6512, 0.056], ["Se", 0.351, 0.3178, 0.9916], ["Se", 0.3513, 0.3184, 0.1197], ["W", 0.8514, 0.986, 0.0562], ["Se", 0.5183, 0.652, 0.9913], ["Se", 0.517, 0.6511, 0.1201], ["W", 0.6845, 0.152, 0.0568], ["Se", 0.3517, 0.8185, 0.9917], ["Se", 0.3521, 0.8189, 0.1203], ["W", 0.8525, 0.4871, 0.0574], ["Se", 0.5191, 0.1517, 0.9917], ["Se", 0.5169, 0.1513, 0.1209], ["W", 0.0186, 0.8184, 0.0561], ["Se", 0.6857, 0.485, 0.9921], ["Se", 0.6833, 0.4836, 0.1202], ["W", 0.017, 0.3176, 0.0568], ["Se", 0.6841, 0.9854, 0.9925], ["Se", 0.6841, 0.9844, 0.1209], ["O", 0.1035, 0.9777, 0.4364], ["O", 0.2326, 0.9776, 0.3187], ["Tb", 0.1034, 0.3935, 0.2901], ["O", 0.0754, 0.6303, 0.379], ["Tb", 0.9451, 0.5024, 0.539], ["Ga", 0.3275, 0.7446, 0.2601], ["Tb", 0.4093, 0.8319, 0.8378], ["O", 0.5688, 0.5649, 0.6697], ["O", 0.5303, 0.0813, 0.6085], ["Ga", 0.2833, 0.398, 0.3791], ["Tb", 0.9287, 0.213, 0.5592], ["Ga", 0.5499, 0.0158, 0.546], ["O", 0.9757, 0.8595, 0.7758], ["O", 0.7863, 0.2984, 0.5682], ["Ga", 0.25, 0.1839, 0.6091], ["O", 0.3061, 0.8961, 0.438], ["Ga", 0.6152, 0.3183, 0.2988], ["Ga", 0.9466, 0.2614, 0.7541], ["O", 0.5085, 0.1273, 0.2907], ["O", 0.5509, 0.6405, 0.4992], ["Ga", 0.7103, 0.0398, 0.4465], ["Tb", 0.1179, 0.0495, 0.3607], ["O", 0.3278, 0.7908, 0.3325], ["Tb", 0.4014, 0.1239, 0.7892], ["O", 0.6594, 0.0495, 0.7006], ["O", 0.0191, 0.5943, 0.8229], ["Ga", 0.0839, 0.0123, 0.5026], ["O", 0.9718, 0.8336, 0.5236], ["Tb", 0.078, 0.57, 0.6687], ["Ga", 0.247, 0.6303, 0.3724], ["O", 0.9195, 0.0005, 0.3228], ["Ga", 0.9374, 0.6556, 0.7824], ["O", 0.5421, 0.3365, 0.8395], ["O", 0.455, 0.4474, 0.4079], ["O", 0.7088, 0.7825, 0.5881], ["Tb", 0.0923, 0.7489, 0.3012], ["O", 0.5371, 0.318, 0.7398], ["O", 0.0105, 0.1381, 0.741], ["Tb", 0.1498, 0.8348, 0.5746], ["Ga", 0.3382, 0.0349, 0.2562], ["O", 0.2477, 0.0388, 0.5252], ["O", 0.2606, 0.6187, 0.8682], ["Ga", 0.2003, 0.4177, 0.613], ["O", 0.207, 0.2924, 0.4409], ["O", 0.814, 0.1736, 0.9077], ["O", 0.6289, 0.9238, 0.8405], ["O", 0.6702, 0.7289, 0.3331], ["O", 0.1313, 0.6985, 0.5058], ["O", 0.4932, 0.3844, 0.2968], ["O", 0.7071, 0.027, 0.5182], ["Tb", 0.3863, 0.4174, 0.5006], ["O", 0.7099, 0.8846, 0.4332], ["O", 0.1273, 0.2406, 0.5929], ["Ga", 0.7968, 0.7801, 0.7489], ["O", 0.2912, 0.148, 0.2271], ["Tb", 0.7764, 0.8315, 0.5059], ["O", 0.871, 0.517, 0.457], ["O", 0.4785, 0.974, 0.7717], ["O", 0.2226, 0.7963, 0.6501], ["O", 0.3677, 0.5664, 0.3423], ["O", 0.9754, 0.6428, 0.6077], ["O", 0.5021, 0.7952, 0.6525], ["Tb", 0.4461, 0.6429, 0.7169], ["O", 0.8018, 0.1533, 0.7953], ["O", 0.3937, 0.2928, 0.5649], ["Tb", 0.0987, 0.8874, 0.6946], ["O", 0.6503, 0.3821, 0.6387], ["Ga", 0.6528, 0.9956, 0.7691], ["O", 0.9342, 0.0179, 0.8537], ["O", 0.4708, 0.7403, 0.2393], ["Tb", 0.4283, 0.9452, 0.6808], ["O", 0.6812, 0.6205, 0.2227], ["O", 0.8962, 0.2877, 0.3166], ["O", 0.0524, 0.4391, 0.5976], ["O", 0.1488, 0.0011, 0.6209], ["O", 0.6698, 0.347, 0.3688], ["O", 0.8559, 0.8111, 0.6808], ["O", 0.1273, 0.4305, 0.3753], ["Ga", 0.3251, 0.2831, 0.2696], ["O", 0.9878, 0.359, 0.4833], ["Tb", 0.9162, 0.4026, 0.3982], ["Tb", 0.4191, 0.9977, 0.3639], ["O", 0.7513, 0.6126, 0.7806], ["O", 0.7443, 0.5285, 0.5475], ["Ga", 0.5126, 0.3811, 0.6766], ["O", 0.413, 0.834, 0.5375], ["Ga", 0.8035, 0.0604, 0.8572], ["Ga", 0.3017, 0.7606, 0.4792], ["Tb", 0.4876, 0.7041, 0.5746], ["Ga", 0.0313, 0.2402, 0.4536], ["O", 0.9912, 0.6655, 0.7167], ["Tb", 0.5594, 0.6816, 0.4094], ["Tb", 0.0106, 0.7473, 0.4366], ["O", 0.3023, 0.0154, 0.7196], ["O", 0.337, 0.9734, 0.8571], ["O", 0.6184, 0.0433, 0.3891], ["Tb", 0.5892, 0.2968, 0.5571], ["Tb", 0.2354, 0.3117, 0.7435], ["O", 0.9768, 0.09, 0.5003], ["Ga", 0.0357, 0.0443, 0.7984], ["O", 0.9155, 0.7583, 0.2641], ["Tb", 0.7858, 0.0812, 0.3347], ["O", 0.9211, 0.3592, 0.7041], ["Tb", 0.7678, 0.6279, 0.6245], ["O", 0.2687, 0.8599, 0.2362], ["O", 0.5657, 0.3757, 0.4762], ["O", 0.5219, 0.1194, 0.4988], ["O", 0.3228, 0.5077, 0.562], ["O", 0.1529, 0.5936, 0.2712], ["Ga", 0.8496, 0.8129, 0.3198], ["Ga", 0.1564, 0.5607, 0.8068], ["O", 0.3257, 0.279, 0.6706], ["Ga", 0.5762, 0.4568, 0.786], ["Ga", 0.3537, 0.0606, 0.4695], ["Tb", 0.7354, 0.9167, 0.6589], ["Ga", 0.7265, 0.5378, 0.4778], ["O", 0.8771, 0.1698, 0.4121], ["Tb", 0.5206, 0.6026, 0.2741], ["O", 0.3824, 0.1558, 0.4076], ["O", 0.9833, 0.811, 0.3595], ["O", 0.21, 0.2657, 0.3255], ["O", 0.1086, 0.3898, 0.7854], ["O", 0.3481, 0.6676, 0.4342], ["O", 0.7541, 0.4162, 0.2557], ["O", 0.668, 0.8325, 0.7446], ["O", 0.8277, 0.1095, 0.6247], ["Tb", 0.7452, 0.2372, 0.6537], ["Ga", 0.5265, 0.3314, 0.4061], ["O", 0.246, 0.4923, 0.6784], ["O", 0.7747, 0.6914, 0.4428], ["O", 0.2909, 0.4146, 0.2385], ["O", 0.4361, 0.4866, 0.7711], ["O", 0.3084, 0.6871, 0.7693], ["O", 0.221, 0.1492, 0.7955], ["H", 0.6954, 0.6674, 0.1906], ["H", 0.732, 0.4764, 0.237], ["H", 0.8352, 0.7007, 0.242], ["H", 0.2928, 0.4153, 0.2013], ["H", 0.5407, 0.3618, 0.8746], ["H", 0.8537, 0.2633, 0.8932], ["H", 0.281, 0.9714, 0.8851], ["H", 0.2149, 0.5779, 0.9]]}, "definitions": "The barrier for holes is the channel's valence edge less the insulator's, and that for electrons is the insulator's conduction edge less the channel's. By our own rule, the glass's valence edge passes over one filled level for every 20 anions, which in oxides usually puts it 0.2 to 0.7 eV under the highest, and with nitrogen can put it further. Its conduction edge passes over up to as many empty levels that are spread over fewer than ten atoms.", "run_times": ["r²SCAN and HSE06 on the channel in our DFT code, 2 runs (3 to 12 atoms): 24 to 45 s each on 16 vCPUs (AMD EPYC, Intel Xeon).", "melt, quench and vibrations of the glass with PET-MAD, 6 runs (110 atoms): 2,431 to 2,535 s each on 4 vCPUs (AMD EPYC).", "r²SCAN relaxation of the glass in our DFT code, 6 runs (110 atoms): 120 to 667 s each on 16 vCPUs (AMD EPYC).", "levels of the glass in our DFT code, once with HSE06 and twice with dielectric-dependent PBE0, 6 runs (110 atoms): 600 to 714 s each on 16 vCPUs (AMD EPYC, Intel Xeon).", "melt and quench of the film with PET-MAD, 16 runs (142 atoms): 2,154 to 3,027 s each on 4 vCPUs (AMD EPYC).", "relaxation of the sheet on the film with PET-MAD and D3, 16 runs (178 atoms): 396 to 761 s each on 4 vCPUs (AMD EPYC).", "r²SCAN+rVV10 relaxation of the stack in our DFT code, 15 runs (178 atoms): 100 to 294 s each on 16 vCPUs (AMD EPYC, Intel Xeon).", "r²SCAN+rVV10 relaxation of the stack in our DFT code, with no result as it stopped with an error, 2 runs: 269 to 291 s each on 16 vCPUs (AMD EPYC)."]}